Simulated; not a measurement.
{"defect": "a dangling bond on C, backed by three Si", "passivant": "F", "place": "0.9 Å into the 4H-SiC from interface 2, the C face, (000-1), of 4H-SiC under SiO₂", "stack": "SiO₂ on the polar faces of 4H-SiC (model 2)", "series": ["one dangling bond's passivants (at H186, a dangling bond on C, backed by three Si) in a stack of SiO₂ on the polar faces of 4H-SiC (model 2), by the passivant", "F on the dangling bonds in a stack of SiO₂ on the polar faces of 4H-SiC (model 2)"], "model": "The clean cell has 280 atoms and is 11.1 × 11.1 Å in the plane. It repeats 15 Å of 4H-SiC and 11 Å of amorphous SiO₂, with no vacuum. In the plane the 4H-SiC has r²SCAN's lattice constant (a = 3.078 Å). The film is one small, fully bonded network of about 2.3 g/cm³, which stands in for the glass. Interface 1 has 11 Si–O bonds to the film, with one C adatom on three Si. Interface 2 has six C–Si and three C–O bonds to the film. The cell is one of 48 networks that were annealed by switching bonds under a model of springs, with eight H atoms on chosen sorts of site. The learned potential PET-MAD relaxed the lowest, and r²SCAN chose among eight for a low energy, a clean gap, a small field in the channel and a usual density. The cell was aged until 47 anneals and pushes with PET-MAD proposed nothing that r²SCAN put 0.01 eV lower. r²SCAN then relaxed its atoms and its period. A real interface has many local structures, and this is only one. The disorder of so small a cell leaves a built-in field of about 0.6 V/nm in the film, in HSE06, which shifts its levels with depth.", "method": "Plane-wave PAW DFT in our DFT code, with waves that fade out about a cutoff of 510 eV and end at 561, the one k-point (¼, ¼, ¼) and 0.01 eV of Gaussian smearing. The meta-GGA r²SCAN and the screened hybrid HSE06 each relaxed all the atoms, at a fixed lattice. The learned potential PET-MAD, which knows no charge, relaxed 12 starts of the bare defect and 40 with the passivant, and proposed their forms. Rough neutral single points, and then the relaxed states' orbitals, suggested which charges could be stable with the Fermi level between about -1.6 and 4.7 eV on HSE06's scale below. No charge past ±4 was tried, nor past ±2 in a cell that differs from the clean one only by an O atom or an added H. r²SCAN relaxed the likeliest forms, and any that were built by rule, with the charge +1, 0 or −1 when bare and 0 with the passivant. In each charge that the passivated one held, it also relaxed any new form among the lowest two that another learned potential found from those forms and 32 or more distortions. For the passivated defect that search had two rounds, whose starts and forms are counted together, repeats included. The second had more and other distortions, and handed up to twice as many forms to r²SCAN. HSE06 relaxed the lowest of them, and further starts. Each charge's lowest state was then solved again with a free spin and a search for lower electronic states. A charge counts only if it stays at the defect, and its periodic images are removed by this study's own solution of Komsa and Pasquarello's model for layered dielectrics. The single points are only of the charges that HSE06 holds. So small a cell can't show a shallow level. A layer's band edges are calculated apart, in the same functional on a k-mesh, and lined up by the potential at its inner atoms. They are the bulk material's, and lack a thin layer's confinement, though a monolayer's are those of the lone sheet. A crystal's have r²SCAN's shift from spin–orbit coupling, which nothing else has, and a glass's lie in the tails of its bands. No energy has vibrations or temperature.", "known_errors": "Against 10 measured activation energies of H₂'s reaction with dangling bonds and of the H's loss, with zero-point terms, HSE06 was 0.35 eV off on average (16% of their size). That missed our marks, but beat predicting no change between like cases. The others' mean misses were: HISS 0.36 eV (17%), r²SCAN 0.39 eV (18%). At the Si and Ge of a channel, its barriers counted from H₂ in the gas were on average 0.33 eV too low (21%), and its energies to free an H atom 0.48 eV too high (18%). Some of the measured barriers count from H₂ dissolved in the oxide, which could move that first error by 0.1 eV (6%) either way. Those are all in Si, SiGe, SiC or SiO₂, and no other material's, passivant's or step's energy was checked. r²SCAN's anharmonic X–H stretches were on average 2.6% from 12 measured ones, some of them on free surfaces. That failed our check, as it did no better between like cases than predicting no change. Against 10 measured levels of dangling bonds at Si and SiC under SiO₂, HSE06 was 0.58 eV off on average (28% of the gap). That failed our check, as it did no better between like cases than predicting no change. On Si its +1/0 levels were on average 0.31 eV too low (28%), and its 0/−1 levels 0.13 eV too high (12%). On SiC those of a C adatom over a second-layer C, which may not be the measured centre, were 2.01 eV too high (62%). On the hollow site, which was tried afterwards, its +1/0 level was 0.43 eV too low (13%), and its 0/−1 level 0.92 eV too high (28%). Against 46 measured levels of main-group defects in bulk crystals, placed in the middle of such stacks' channels, HSE06 gave a value for 43, and was 0.13 eV off on average (7% of the gap). That missed our marks, but beat predicting no change between like cases. Against 24 measured levels of transition metals placed likewise, HSE06 was 0.18 eV off on average (13% of the gap). That passed our check. Against 9 measured levels in insulators, which are less surely assigned, HSE06 gave a value for 7, and was 0.54 eV off on average (8% of the insulator's calculated gap), mostly too low. That missed our marks, but beat predicting no change between like cases. Against 36 measured valence offsets at insulators, HSE06 was 0.73 eV off on average (36% of their size), mostly too low. That missed our marks, but beat predicting no change between like cases. HSE06's isotropic hyperfine couplings were a median of 22% from 9 measured ones. That missed our marks, but beat predicting no change between like cases. This stack's HSE06 barrier for holes from 4H-SiC into amorphous SiO₂, at its (0001) face, is 0.59 eV (21%) under the median of 4 laboratories' measurements, which span 1.1 eV. This stack's HSE06 barrier for electrons from the valence edge of 4H-SiC into amorphous SiO₂, at its (0001) face, is 0.77 eV (13%) under one laboratory's measurement. A 4×4 k-mesh moved r²SCAN's formation energies of seven defects by up to 0.03 eV (about 1%) in a stack on Si that is 12 Å wide, and a Si vacancy's by 0.18 eV (about 5%) in one of 11 Å. The search for forms had one round unless the method says two, and it can miss a lower one, above all in a glass. After one round, a harder search put some charge over 0.1 eV lower in r²SCAN in 18 of 70 random defects, by 0.55 eV on average (19% of those formation energies) and up to 1.3. After two, a third round did so in 8 of 50 others, by 0.47 eV on average (23% of those formation energies) and up to 1.0. A state with fewer than two unpaired electrons had our DFT code's light search for lower electronic states, and its standard one lowered none of 180 such states. In 139 defects, VASP's r²SCAN levels on the same structures differed by 0.02 eV on average (0.8% of the first layer's HSE06 gap). In 73 cases drawn at random, a wider search from another seed found a passivated form over 0.1 eV lower in r²SCAN for 21, by up to 3.44 eV (74% of its binding energy). In 69 cases, VASP's r²SCAN binding energy on the same structures differed by 0.03 eV on average (0.5%).", "notes": ["The stack was built round an H atom at this site, so a larger passivant may have less room than one that was there as the insulator grew.", "In each charge the search preferred forms in which the passivant stays as a cap on that atom. One with other bonds can be lower.", "The lone interstitial: In HSE06's charge +1 it brings the new bonds Si83–F281 and C98–C131. In HSE06's charge −1 it brings the new bonds Si76–F281, Si79–F281 and Si86–F281.", "Bare: At a level outside the gap of 4H-SiC, one of the two charges would in time give its carrier to those bands. It stays at the defect here, since this thin cell's gap is wider or its own atoms hold it.", "With the passivant: No other charge was run, as no form had an orbital at the defect that could take one in that range. This cell can't show a shallow level."], "conventions": "Edges, levels and orbitals count from each functional's own valence edge of 4H-SiC, where that layer comes nearest to the bare defect, though a lone interstitial inside that layer counts from the edge at its own place. A built-in field makes that edge vary with depth, which moves any energy that changes the charge. A binding energy is what it takes to remove the passivant, and a reaction energy is negative where passivation gives energy off. An energy at an edge or at mid-gap has the Fermi level there in 4H-SiC, and each defect in its lowest held charge. Atoms keep their numbers in the clean stack, added ones follow those, and z runs across the layers. Each near atom is at its periodic image nearest the defect, so a bond may cross the cell's edge. An IAO charge is an atom's charge in our DFT code's intrinsic atomic orbitals.", "band_edges_eV": {"HSE06": {"4H-SiC": {"valence": 0.0, "conduction": 3.13}, "amorphous SiO₂": {"valence": -2.73, "conduction": 4.74}}, "HISS": {"4H-SiC": {"valence": 0.0, "conduction": 3.67}, "amorphous SiO₂": {"valence": -3.09, "conduction": 5.46}}, "TASK": {"4H-SiC": {"valence": 0.0, "conduction": 2.96}, "amorphous SiO₂": {"valence": -2.5, "conduction": 6.0}}, "r²SCAN": {"4H-SiC": {"valence": 0.0, "conduction": 2.6}, "amorphous SiO₂": {"valence": -2.29, "conduction": 4.08}}, "G₀W₀ from HSE06, in the bulk crystal, on HSE06's scale, with no like correction to the defect's levels": {"known_error": "G₀W₀'s edges aren't shown to be better than the hybrids'. It has no vertex terms or vibrations, its gap of Si is 1.41 eV, or 26% over the 1.12 measured at room temperature, and a start from r²SCAN made seven crystals' gaps 6 to 15% narrower.", "4H-SiC": {"valence": -0.68, "conduction": 3.01}}}, "binding_energy_eV": {"against a free F atom": {"with both in charge 0": {"HSE06": 3.52, "HISS": 3.51, "r²SCAN": 3.6}, "at the valence edge": {"HSE06": 3.52, "HISS": 3.51, "r²SCAN": 3.6}, "at mid-gap": {"HSE06": 3.52, "HISS": 3.51, "r²SCAN": 3.6}, "at the conduction edge": {"HSE06": 2.09, "HISS": 1.95, "r²SCAN": 2.32}}, "against interstitial F, as found at one place 7.2 Å into the 4H-SiC": {"at the valence edge, where HSE06 gives that the charge +1": {"HSE06": 3.59, "r²SCAN": 3.84}, "at mid-gap, where HSE06 gives that the charge −1": {"HSE06": 3.88, "r²SCAN": 3.6}, "at the conduction edge, where HSE06 gives that the charge −1": {"HSE06": 0.88, "r²SCAN": 1.01}}}, "reaction_energy_at_mid-gap_eV": {"exchanging atoms with F₂ molecules": {"HSE06": -2.74, "HISS": -2.86, "r²SCAN": -2.75}, "from HF, giving off 1/2 H₂": {"HSE06": 0.17, "HISS": 0.18, "r²SCAN": 0.07}}, "effect on the gap of 4H-SiC": {"bare, it has a deep level in the gap; with the passivant, it is neutral across the gap": ["HSE06", "HISS", "r²SCAN"]}, "lowest_held_charges_as_the_Fermi_level_rises_through_that_gap": {"bare": {"HSE06": ["0", "−1"], "HISS": ["0", "−1"], "TASK": ["0", "−1"], "r²SCAN": ["0", "−1"]}, "passivated": {"HSE06": ["0"], "HISS": ["0"], "r²SCAN": ["0"]}}, "charge_transition_levels_eV": {"bare": {"+1/0": {"HSE06": -0.25, "HISS": -0.23, "TASK": -0.4}, "0/−1": {"HSE06": 1.7, "HISS": 2.12, "TASK": 1.31, "r²SCAN": 1.32}}, "passivated": "No deep level was found."}, "agreement_of_the_functionals": {"spread_of_the_binding_energy_at_mid-gap": "0.09 eV, or 3% of HSE06's binding energy", "all_give_the_reaction_with_the_elements_one_sign": true, "all_give_one_effect_on_the_gap": true}, "bare_at_mid-gap_in_HSE06": [{"charge": "0", "net_spin_moment_mu_B": 1, "atoms": [{"atom": "C7", "bonds_angstrom": {"Si19": 1.84, "Si25": 1.843, "Si20": 1.846}, "bond_angles_degrees": [114.1, 115.3, 115.8], "iao_charge": -0.83, "iao_charge_in_the_clean_stack": -1.0}], "largest_move_of_a_host_atom_angstrom": {"within 5 Å": 0.15, "beyond": 0.03}, "hirshfeld_spins": {"C7": 0.6}, "hyperfine_couplings_MHz": [{"atom": "C7", "isotope": "C-13", "isotropic": 108.4, "principal_values": [43.6, 43.6, 238.0]}, {"atom": "Si25", "isotope": "Si-29", "isotropic": 32.6, "principal_values": [31.6, 31.9, 34.4]}, {"atom": "Si20", "isotope": "Si-29", "isotropic": 32.3, "principal_values": [31.1, 31.6, 34.3]}, {"atom": "Si19", "isotope": "Si-29", "isotropic": 31.7, "principal_values": [30.4, 31.0, 33.7]}], "localised_orbitals": [{"eV": 2.15, "spin": "down", "filling": 0.0, "share_on_the_near_atoms": 0.87, "largest_shares": {"C7": 0.54}}], "included_correction_for_periodic_images_eV": 0.0}], "passivated_in_HSE06": [{"charge": "0", "net_spin_moment_mu_B": 0, "atoms": [{"atom": "F281", "bonds_angstrom": {"C7": 1.419}, "iao_charge": -0.31}, {"atom": "C7", "bonds_angstrom": {"F281": 1.419, "Si19": 1.875, "Si25": 1.883, "Si20": 1.911}, "bond_angles_degrees": [100.7, 102.5, 111.4, 111.4, 112.6, 117.6], "iao_charge": -0.51, "iao_charge_in_the_clean_stack": -1.0}], "new_bonds_angstrom": {"C7–F281": 1.42}, "largest_move_of_a_host_atom_angstrom": {"within 5 Å": 0.2, "beyond": 0.06}, "included_correction_for_periodic_images_eV": 0.0, "near_atoms_angstrom": {"F281": [0.12, -0.1, -0.69], "C7": [-0.12, 0.1, 0.69], "Si25": [1.59, 0.61, 1.28], "Si19": [-0.6, -1.62, 1.27], "Si20": [-1.45, 1.39, 1.18], "O272": [-1.71, 1.08, -1.9], "O221": [-2.13, -1.86, -0.85], "C9": [2.84, -0.62, 0.56], "O265": [0.74, 2.01, -2.05], "C10": [1.97, 2.32, 0.62], "C12": [-2.3, -2.05, 0.58], "O264": [0.42, -3.11, -0.86], "O224": [1.95, -1.47, -2.18], "Si196": [-0.8, 2.41, -2.1], "Si209": [2.99, -0.58, -1.32], "C40": [1.56, 0.63, 3.15], "C34": [-0.59, -1.59, 3.14], "C35": [-1.43, 1.38, 3.09], "Si52": [-0.16, 0.15, 3.75]}}], "run_times": ["r²SCAN relaxation in our DFT code, 27 runs (279 to 281 atoms): 42 to 497 s each on 16 vCPUs (AMD EPYC, AMD EPYC 9755, Intel Xeon, Intel Xeon 6975P-C, Intel Xeon Platinum 8488C).", "search of the defect's forms with the learned potential PET-MAD, 5 runs (279 to 281 atoms): 264 to 417 s each on 16 vCPUs (AMD EPYC, Intel Xeon).", "r²SCAN single point with a search for lower states in our DFT code, 11 runs (279 to 281 atoms): 101 to 435 s each on 16 vCPUs (AMD EPYC, Intel Xeon, Intel Xeon 6975P-C).", "r²SCAN rough single points on the proposed forms in our DFT code, 10 runs (279 to 281 atoms): 20 to 145 s each on 16 vCPUs (AMD EPYC, AMD EPYC 9755, Intel Xeon, Intel Xeon 6975P-C).", "HSE06 relaxation in our DFT code, 5 runs (280 to 281 atoms): 203 to 922 s each on 16 vCPUs (AMD EPYC, Intel Xeon).", "HSE06 single point with a search for lower states in our DFT code, 3 runs (279 to 280 atoms): 33 to 37 s each on one H200.", "HSE06 relaxation in our DFT code, 3 runs (279 atoms): 14 to 22 s each on one H200.", "HSE06 single point with a search for lower states in our DFT code, 2 runs (279 to 280 atoms): 30 to 46 s each on one H100.", "HISS single point with a search for lower states in our DFT code, 3 runs (279 to 280 atoms): 46 to 65 s each on one H100.", "HISS single point with a search for lower states in our DFT code, 2 runs (279 to 280 atoms): 57 to 70 s each on one H200.", "TASK single point with a search for lower states in our DFT code, 4 runs (279 to 280 atoms): 91 to 481 s each on 16 vCPUs (AMD EPYC).", "r²SCAN relaxation in our DFT code, 2 runs (280 atoms): 10 to 11 s each on one H100.", "relaxations with a learned potential, and not DFT, 8 runs (280 to 281 atoms): 6 to 15 s each on one shared H100.", "r²SCAN single point with a search for lower states in our DFT code (280 atoms): 11 s on one H100.", "HSE06 relaxation in our DFT code (280 atoms): 14 s on one H100.", "HSE06 single point with a search for lower states in our DFT code, 3 runs (281 atoms): 790 to 1,124 s each on 32 vCPUs (AMD EPYC 9755, Intel Xeon)."]}